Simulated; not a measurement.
{"formula": "Sr2MgTeO6", "space_group": "C2/m", "property": "point defect", "of": {"defect": "Sb on Te's site"}, "method": {"name": "r²SCAN supercell at one k-point, searched from several starting structures in PBEsol, relaxed in VASP, given its energies by single points in our DFT code, corrected for its size, and set against HSE06's band edges", "program": "VASP 6.6.1 for the supercells' structures, with our DFT code for their energies, our DFT code for the band edges and the permittivity, and pydefect 0.10.1 for the correction", "known_error": "Twenty-four acceptors' levels were 0.26 eV from measured ones on average, and mostly too deep, and localised holes were up to 0.8 eV too deep; formation energies were 0.5 eV off for Schottky and Frenkel pairs, nearly all in halides, and a like calculation of neutral oxygen vacancies was 0.8 eV off. All those tests but the oxygen vacancies' had VASP's energies for the supercells, and not our DFT code's. The cells weren't relaxed again in our DFT code, which would usually change the energies only slightly. A capture's relaxation and emission peak are more sensitive to that."}, "notes": ["Charges from +1 to −1 were calculated, in a supercell of 60 atoms whose images lie 9.7 Å apart. There, at one mean-value k-point, away from Γ, VASP relaxed ten defect structures with PBEsol, and then, with r²SCAN, the best at each charge that the defect held. A relaxation stops, often at its first step in the second functional, once it is predicted to gain under 4 meV more in the first or 8 meV in the second, and that gain is counted. One that runs out of steps may have up to 50 meV left. The size correction (after Kumagai and Oba) uses a static permittivity of 12.9 to 15.8 by axis.", "The remaining notes are on the crystal's structure and ground state.", "The gap in r²SCAN is typically 20 to 30% too narrow, by our tests."], "caution": "Some of these results are doubtful; see the notes after them.", "values": {"host_band_gap_eV": 4.58, "stable_charges": [0, -1], "further_charges_may_be_stable": true, "transition_levels": [{"charges": "0/-1", "above_valence_band_eV": 1.15, "below_conduction_band_eV": 3.44, "kind": "hole localised at the defect"}], "formation_energy_with_fermi_level_at_valence_band_top_eV": {"+1": null, "0": 0.73, "-1": 1.88}, "formation_energy_with_fermi_level_in_mid_gap_eV": -0.41, "growth_for_these_energies": {"favours_the_defect": "most", "chemical_potentials_from_elements_at_0_K_eV": {"Sb": -4.15, "Te": -4.02}, "in_equilibrium_with": ["O₂ gas at 1000 K and 1 bar", "solid MgO from the Materials Project", "solid Sr₆Sb₂O₁₁ (structure by analogy)", "solid Sr₃MgSb₂O₉ from Alexandria"]}, "unpaired_electrons": {"0": 1, "-1": 0}, "capture_of_a_carrier": {"charge_before": 0, "captures": "electron", "zero_phonon_line_eV": 3.44, "relaxation_energy_eV": 1.28, "mean_phonon_energy_meV": 51, "huang_rhys_factor": 24.9, "classical_barrier_to_nonradiative_capture_eV": 0.91, "emission_peak_if_radiative_eV": 2.15, "emission_width_at_300_K_eV": 0.69}}, "structure": {"cell": {"a": 9.694, "b": 5.596, "c": 5.63, "beta": 125.43}, "sites": [["Sr", "4i", 0.2499, 0, 0.7481], ["Mg", "2a", 0, 0, 0], ["Te", "2d", 0, 0.5, 0.5], ["O", "4i", 0.2594, 0, 0.2133], ["O", "8j", 0.024, 0.2584, 0.2842]], "relaxed_in": "r²SCAN", "starting_structure": "a calculated one from the Materials Project"}, "ground_state": {"method": "r²SCAN", "program": "our DFT code", "energy_above_hull_meV_per_atom": 0, "magnetic_order": "none"}, "notes_on_the_results": {"notes": ["Aligned by the mean electrostatic potential, HSE06's valence-band top lies 0.84 eV below r²SCAN's, and its conduction-band bottom 0.27 eV above r²SCAN's, whose gap is 3.47 eV with the supercell's settings. These values leave out spin–orbit coupling, which hardly changes the ground state's gap. Unless it is said below, a deep level stays put while those edges move, so its depth changes by that edge's shift.", "The formation energies and levels are from single points in our DFT code with r²SCAN, at the same k-point, on the structures that VASP relaxed: the perfect cell's and the defect's at charges of +1, 0 and −1, and also as the trapped hole distorts it. The elements' energies are our DFT code's too, as the chemical potentials are. The structures, the spins, the orbitals that decide which states count and the relaxation that follows a capture are VASP's. So are r²SCAN's own gap and band edges above, and the energy by which the perfect crystal traps a carrier, which therefore compares only roughly with the energies here.", "At the level (0/−1) the hole is localised on a pair of O that were 2.77 Å apart. Its energy is taken from the orbital that it empties, in the distorted cell with that orbital filled, since r²SCAN would spread it out, and moves with the valence-band top from r²SCAN to HSE06. It isn't known whether the defect can turn positive, since no starting structure put a second hole into the first one's distortion.", "At a charge of −1, it has 6 O at 1.97 Å, where Te had 6 O at 1.92 Å. At a charge of 0 the defect has the localised hole. It is shared by two O, which close from 2.77 to 2.46 Å and hold 43% of its orbital each.", "At a charge of +1 it or the atoms near it can rearrange, but the best such structure that was found didn't come out stable: it has 6 O at 1.89 to 2.10 Å, where Te had 6 O at 1.92 Å, and one O atom has moved 0.9 Å off its site, and two O have formed a bond of 1.56 Å.", "At a charge of 0 the defect can capture an electron from the conduction-band bottom, which frees 3.44 eV. The atoms then move, by 3.0 amu^½ Å in mass-weighted distance, and give 1.28 eV to phonons, so the emission peaks at 2.15 eV. Of that relaxation, 0.46 eV is the correction for the cell's size, mostly for the ions' polarisation beyond it. The motion and its forces are only those within the cell. By the forces that set off that motion, the phonons' mean energy is 51 meV, and so the Huang–Rhys factor is 25. That makes the band 0.60 eV wide at half its height in the cold, and 0.69 eV at 300 K. The two states' parabolas cross 0.91 eV up, which is the classical barrier to capture without light. Any error in HSE06's gap passes into these energies. Stiff modes rule the phonons' mean energy, so the Huang–Rhys factor is a lower bound. The electron is taken from its band's edge, though by this method it first traps itself in this crystal, by 0.31 eV, which would lower the zero-phonon line by as much. In our tests in GaN, this method's emission peaks were 0.15 to 0.9 eV too low.", "By this method a hole also traps itself in the perfect crystal, by 0.46 eV, so no more than the rest of its depth binds it to the defect.", "O₂ is taken as no richer than at 1000 K and 1 bar, and all else is at 0 K. With the Fermi level less than 2.70 eV below the conduction-band bottom its energy is below zero, so it would form until it had pushed the Fermi level back.", "Only the nearest neighbours are listed, so longer bonds may be left out. HSE06 often makes so wide a gap too narrow, by a few tenths of an eV or, in the widest, by over 2 eV, so levels may lie further from one edge or both than is given, and one just inside the true gap may be missed. The edges' error also passes into the formation energies of charged states, and of those with a shallow or localised carrier.", "With two or more holes, this defect may have a lower structure than the search found, since two O atoms can then bond, and not every pair was tried. So the values that this is likeliest to change aren't given, and the others are for the structures that were found."]}, "run_times": {"this_property": ["Our DFT code, r²SCAN single point, 6 runs: from 4 s (10 atoms, 4×4×4 k-mesh) to 82 s (60 atoms, 1 k-point, spin-polarised) on 4 vCPUs (Intel Xeon), summing to 4.1 min.", "Our DFT code, HSE06 single point with band energies (10 atoms, 48 k-points, bands at 2 k-points): 35 s on 16 vCPUs (AMD EPYC).", "Our DFT code, r²SCAN single point with band energies, 2 runs (10 atoms, 162 k-points): 7 s (bands at 4 k-points) and 28 s (bands at 16 k-points) on 4 vCPUs.", "Our DFT code, r²SCAN DFPT Γ-point phonons, permittivity and Born charges with their ground state (10 atoms, 4×4×4 k-mesh, further k-points of its own for the field's response): 88 s on 4 vCPUs (Intel Xeon Platinum 8488C).", "pydefect, finite-size charge corrections, 14 runs: 2 to 4 s each on 4 vCPUs, summing to 35 s.", "Its runs, timed or not, include those on the perfect crystal, and any on an element, but not those behind its hull of competing phases."]}}